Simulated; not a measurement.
{"kind": "a ferroelectric domain wall in a random alloy", "material": "Al₀.₉₁₇Ga₀.₀₈₃N", "phase": "wurtzite (P6₃mc), whose non-polar parent has flat hexagonal layers. That phase is assumed, and needn't be the stable one, nor switch in practice", "condition": "on its own relaxed lattice", "wall": "180° wall on (21-30), an IDB* with a kink every 2½ cells, whose step moves those kinks", "method": "Plane-wave PAW DFT at 0 K, with no applied field and no zero-point energy, in the DFT code, whose builds are named with the runs below. The main method is r²SCAN+rVV10, on whose forces the structures were relaxed. The periodic cell has 216 sites and two walls, and is 27 Å long. It holds one random arrangement (number 1), with the guests spread evenly over the planes, and its lattice is the single domain's, relaxed in the host's shape. The wall's energy is the mean of four walls, from two cells in which the domains have changed places, so that the alloy's local preference for either domain cancels. One wall was then put at four places, 1.0 Å apart, which climbing elastic bands join. The learned potential PET-MAD proposed starts and steps. It relaxed 6 shaken copies of each single domain, 11 of each place of the wall and several starting paths for each band, and DFT tried the lowest. A copy of a single domain in which a row had reversed wasn't counted, though in a rich alloy one can be lower. The values in r²SCAN, PBEsol, LDA and HSE06 are single points on the main method's structures, stretched as each one's lattice of the pure host is, which tend to agree better than separate relaxations would. In a rich alloy the pure host's stretch leaves the other methods under stress. The DFT code's energies are on a shifted 2×2×1 k-mesh, at a cutoff of 540 eV (510 in HSE06). Its search for lower electronic states was on for each of those points, which were closed shells, without spin. Each step reverses only two columns, so its barrier goes by the few cations in those, and no mean is given.", "numerical_checks": "One arrangement in a small cell is only a sample. Along one series of AlScN the wall's energy strayed from a smooth trend by up to about 20%. Barriers hold only for the cell that is named, since in AlN eight lone defects' effects on one changed by 100% of their mean size, on average, in a cell of twice the area.", "series": ["The 180° wall on (21-30), an IDB* with a kink every 2½ cells, whose step moves those kinks, in AlN alloyed with Ga, in arrangement 1, changing the share of its Al that is replaced", "The 180° wall on (21-30), an IDB* with a kink every 2½ cells, whose step moves those kinks, in AlN with about 8% of its Al replaced, in arrangement 1, changing the guests"], "lab_check": "No measured barrier or binding energy was found, nor any directly measured wall energy, so those are unchecked. The main method met five of six marks on walls' structure and gap, which were set beforehand. At GaN's (10-10) wall one domain's Ga layers lie 7.5 pm along c from the other's N layers, against a measured 8 ± 1 (7% less), and the wall expands by 4.7 pm, against 0 ± 4, which is the miss (1.7% of the planes' spacing; Labat et al., doi:10.1021/acsnano.5b03857). That plane is lower than (11-20), as is seen. The gap there is unchanged within 0.4%, where luminescence suggests a fall of 0.55% (arXiv:1607.04036). That met its mark only barely, so small changes of a gap shouldn't be trusted. In GaN with 31% Sc, the steps between facing columns are 2% larger for the metals, and 15% smaller for N, than those imaged in a film that its authors modelled at that share (arXiv:2312.08645).", "wall_energy_mJ_per_m2": {"r²SCAN+rVV10": 310, "r²SCAN": 295, "PBEsol": 302, "LDA": 319, "HSE06": 298}, "agreement": "The methods agree on the sign of the wall's energy, and span 8% of the largest value.", "frame": "The wall lies in the xy plane, with the domain A above it and B below, and a step moves it upwards, so that B grows. From the non-polar parent, A's cations are shifted against its anions towards +x, and B's towards −x, and at a 90° wall both towards +z as well. A row is a line of atoms along x.", "steps": [{"band": 1, "cations_in_the_rows_that_reverse": {"Al": 3, "Ga": 1}, "barrier_upwards_and_downwards_eV": {"r²SCAN+rVV10": [1.066, 1.033], "r²SCAN": [1.07, 1.037], "PBEsol": [0.977, 0.948], "LDA": [1.016, 0.987], "HSE06": [1.055, 1.024]}}, {"band": 2, "cations_in_the_rows_that_reverse": {"Al": 3, "Ga": 1}, "barrier_upwards_and_downwards_eV": {"r²SCAN+rVV10": [1.059, 1.066], "r²SCAN": [1.063, 1.07], "PBEsol": [0.971, 0.977], "LDA": [1.01, 1.015], "HSE06": [1.049, 1.056]}}, {"band": 3, "cations_in_the_rows_that_reverse": {"Al": 4}, "barrier_upwards_and_downwards_eV": {"r²SCAN+rVV10": [1.134, 1.137], "r²SCAN": [1.135, 1.139], "PBEsol": [1.042, 1.042], "LDA": [1.073, 1.078], "HSE06": [1.115, 1.12]}}], "in_r²SCAN+rVV10": {"lattice_Å": {"a": 3.109, "c": 4.993}, "shift_between_the_domains_as_a_share_of_the_pure_host's": 1.01, "wall's_area_in_the_cell_Å2": 82.1, "pure_host's_wall_energy_mJ_per_m2": 292, "bonds_and_charges": {"about": "An ion's neighbours are the counter-ions within 1.27 times the mean of its three shortest bonds.", "in_a_single_domain": {"Al": {"ions_by_number_of_neighbours": {"4": 99}, "shortest_mean_longest_bond_Å": [1.874, 1.89, 1.905], "least_and_most_Bader_charge": [2.5, 2.5]}, "N": {"least_and_most_Bader_charge": [-2.5, -2.08]}, "Ga": {"ions_by_number_of_neighbours": {"4": 9}, "shortest_mean_longest_bond_Å": [1.929, 1.941, 1.954], "least_and_most_Bader_charge": [1.65, 1.66]}}, "within_2.9_Å_of_the_walls": {"Al": {"ions_by_number_of_neighbours": {"4": 43}, "shortest_mean_longest_bond_Å": [1.85, 1.883, 1.927], "least_and_most_Bader_charge": [2.5, 2.51]}, "N": {"least_and_most_Bader_charge": [-2.51, -2.08]}, "Ga": {"ions_by_number_of_neighbours": {"4": 5}, "shortest_mean_longest_bond_Å": [1.896, 1.935, 1.993], "least_and_most_Bader_charge": [1.66, 1.67]}}}}, "gap_on_the_k-mesh,_which_misses_Γ,_in_a_single_domain_and_with_the_walls_eV": {"r²SCAN+rVV10": [5.44, 5.28], "HSE06": [6.23, 6.07]}, "structure_in_r²SCAN+rVV10": {"about": "The atoms within 2.9 Å of the plane where the domains were joined, in Å.", "cell": [[9.986, 0.0, 0.0], [0.0, 8.226, 0.0], [0.002, 2.933, 27.555]], "atoms": ["Al -0.427 2.349 -2.731", "N 2.665 2.351 -2.743", "Al 4.561 2.353 -2.745", "N 7.668 2.356 -2.744", "Al 2.060 4.101 -2.401", "N 0.168 4.112 -2.396", "Al 7.057 4.105 -2.391", "N 5.166 4.106 -2.398", "Al -0.454 7.651 -1.705", "N 2.704 7.682 -1.717", "Al 4.583 7.640 -1.721", "N 7.649 7.638 -1.726", "Al 2.076 1.179 -1.407", "N 0.155 1.166 -1.401", "Al 7.082 1.167 -1.420", "N 5.172 1.160 -1.451", "Al -0.431 4.726 -0.723", "N 2.665 4.677 -0.735", "Al 4.579 4.731 -0.727", "N 7.639 4.708 -0.720", "Ga 2.081 6.451 -0.390", "N 0.093 6.468 -0.368", "Al 7.078 6.448 -0.390", "N 5.158 6.463 -0.383", "Al 0.251 1.775 0.385", "N 2.172 1.764 0.380", "Ga 5.237 1.771 0.386", "N 7.223 1.757 0.360", "Al 2.749 3.492 0.721", "N -0.318 3.514 0.714", "Al 7.754 3.496 0.717", "N 4.661 3.550 0.734", "Al 0.229 7.063 1.415", "N 2.135 7.095 1.425", "Al 5.263 7.053 1.404", "N 7.182 7.058 1.390", "Al 2.753 0.592 1.720", "N -0.335 0.594 1.724", "Al 7.766 0.579 1.705", "N 4.638 0.552 1.751", "Al 0.256 4.112 2.394", "N 2.143 4.074 2.393", "Al 5.277 4.109 2.402", "N 7.167 4.109 2.393", "Ga 2.772 5.869 2.746", "N -0.338 5.868 2.745", "Al 7.754 5.874 2.722", "N 4.715 5.868 2.740"]}, "run_times": ["r²SCAN+rVV10 relaxation of the unit cell, with starts or steps proposed by the learned potential PET-MAD, and its Berry phases (4 atoms): 26 s on 8 vCPUs (AMD EPYC).", "r²SCAN+rVV10 relaxations and elastic bands of a clean wall in the DFT code, with starts or steps proposed by the learned potential PET-MAD (108 atoms): 710 s on 8 vCPUs (AMD EPYC).", "r²SCAN+rVV10 single points, with a search for lower electronic states, 2 runs (108 to 216 atoms): 142 to 694 s each on 8 vCPUs (AMD EPYC).", "r²SCAN+rVV10 relaxations of the alloy's two single domains, in the DFT code, with starts or steps proposed by the learned potential PET-MAD (216 atoms): 206 s on 8 vCPUs (AMD EPYC).", "r²SCAN+rVV10 relaxations of the alloy with the wall at one place, in the DFT code, with starts or steps proposed by the learned potential PET-MAD, 5 runs (216 atoms): 149 to 225 s each on 8 vCPUs (AMD EPYC).", "r²SCAN+rVV10 elastic bands of one step of the wall, in the DFT code, with starts or steps proposed by the learned potential PET-MAD, 3 runs (216 atoms): 777 to 1,205 s each on 8 vCPUs (AMD EPYC).", "r²SCAN relaxation of the unit cell, with starts or steps proposed by the learned potential PET-MAD, and its Berry phases (4 atoms): 22 s on 8 vCPUs (AMD EPYC).", "r²SCAN single points, with a search for lower electronic states (216 atoms): 417 s on 8 vCPUs (AMD EPYC).", "PBEsol relaxation of the unit cell, with starts or steps proposed by the learned potential PET-MAD, and its Berry phases (4 atoms): 20 s on 8 vCPUs (AMD EPYC).", "PBEsol single points, with a search for lower electronic states (216 atoms): 243 s on 8 vCPUs (AMD EPYC).", "LDA relaxation of the unit cell, with starts or steps proposed by the learned potential PET-MAD, and its Berry phases (4 atoms): 17 s on 8 vCPUs (AMD EPYC).", "LDA single points, with a search for lower electronic states (216 atoms): 278 s on 8 vCPUs (AMD EPYC).", "HSE06 relaxation of the unit cell, with starts or steps proposed by the learned potential PET-MAD (4 atoms): 19 s on 8 vCPUs (AMD EPYC).", "HSE06 single points, with a search for lower electronic states (216 atoms): 122 s on one H200."]}